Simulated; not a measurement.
{"formula": "YScPt2Sb2", "space_group": "Pm", "property": "effective masses", "method": {"name": "r²SCAN without spin–orbit coupling or phonons, as the bare bands' conductivity masses, averaged over each edge's carriers at 300 K", "program": "The DFT code and BoltzTraP2 26.3.1", "known_error": "In our tests against HSE06 with spin–orbit coupling, r²SCAN's mean masses were 8% off for the electrons of 12 semiconductors and 13% off for the holes of nine, which were mostly too light."}, "notes": ["A carrier's mass is the harmonic mean over directions.", "The distance to the next band is the least at one k-point, among the states within 0.1 eV of the edge.", "Spin–orbit coupling on its heavy atoms can change the masses markedly.", "Coordinates of k are in the reciprocal axes of the conventional cell.", "The remaining notes are on the crystal's structure and ground state.", "With spin–orbit coupling a gap in r²SCAN is usually too narrow, so it needn't be nearer the real one than the gap without."], "caution": "The crystal's structure or ground state is in some doubt; see the notes after the results.", "values": {"electron_mass_mₑ": 0.91, "electron_masses_by_direction_mₑ": {"along b": 0.84, "at 3° from a": 0.88, "at 3° from the normal to the ab plane": 1.0}, "electron_density_of_states_mass_mₑ": 2.5, "effective_density_of_conduction_states_at_300_K_per_cm3": 1e+20, "conduction_bottom_at": "zone-boundary point k = (0, 0.5, 0.5)", "distance_to_the_next_conduction_band_eV": 0.0, "hole_mass_mₑ": 0.3, "hole_masses_by_direction_mₑ": {"at 10° from a": 0.29, "at 10° from the normal to the ab plane": 0.31, "along b": 0.32}, "hole_density_of_states_mass_mₑ": 0.84, "effective_density_of_valence_states_at_300_K_per_cm3": 1.9e+19, "valence_top_at": "Γ", "distance_to_the_next_valence_band_eV": 0.0}, "structure": {"cell": {"a": 9.158, "b": 4.574, "c": 13.724, "beta": 109.41}, "sites": [["Y", "1a", 0, 0, 0], ["Y", "1a", 0.2502, 0, 0.498], ["Y", "1a", 0.5024, 0, 0.9998], ["Y", "1b", 0.1242, 0.5, 0.7469], ["Sc", "1a", 0.7472, 0, 0.496], ["Sc", "1b", 0.3766, 0.5, 0.2498], ["Sc", "1b", 0.6262, 0.5, 0.7463], ["Sc", "1b", 0.8747, 0.5, 0.2502], ["Pt", "1a", 0.1875, 0, 0.8737], ["Pt", "1a", 0.4418, 0, 0.3701], ["Pt", "1a", 0.6859, 0, 0.8661], ["Pt", "1a", 0.9294, 0, 0.3708], ["Pt", "1b", 0.0665, 0.5, 0.133], ["Pt", "1b", 0.3244, 0.5, 0.6264], ["Pt", "1b", 0.5679, 0.5, 0.1322], ["Pt", "1b", 0.8036, 0.5, 0.6178], ["Sb", "1a", 0.1258, 0, 0.2512], ["Sb", "1a", 0.3793, 0, 0.7484], ["Sb", "1a", 0.6262, 0, 0.2504], ["Sb", "1a", 0.8694, 0, 0.7433], ["Sb", "1b", 0.2524, 0.5, 0.0032], ["Sb", "1b", 0.5019, 0.5, 0.495], ["Sb", "1b", 0.751, 0.5, 0.9988], ["Sb", "1b", 0.994, 0.5, 0.4956]], "relaxed_in": "r²SCAN", "starting_structure": "a calculated one from the Open Quantum Materials Database"}, "ground_state": {"method": "r²SCAN", "program": "dft", "energy_above_hull_meV_per_atom": 10, "magnetic_order": "none"}, "notes_on_the_results": {"notes": ["The conduction band comes within 0.02 eV of its bottom at Γ too.", "Two bands meet at the valence top, to within 5 meV.", "The remaining notes are on the crystal's structure and ground state.", "The ground state's band edges weren't searched for again with spin–orbit coupling, so its gap with that may be too wide.", "Without spin–orbit coupling, a narrow gap in r²SCAN of a compound of Sb, Te, Hg or Tl can be too wide as well as too narrow."]}, "run_times": {"this_property": ["r²SCAN single point with band energies, 6 runs (24 atoms, 48 k-points): from 40 s (bands at 39 k-points) to 4.8 min (bands at 320 k-points) on 16 vCPUs (AMD EPYC), summing to 17 min.", "BoltzTraP2, band interpolation and Boltzmann transport (24 atoms, 7 bands, 798 irreducible k-points): 23 s on 4 vCPUs (AMD EPYC).", "Together these used 4.7 vCPU-hours."]}}